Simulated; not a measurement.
{"formula": "YRhGe3", "space_group": "Pmn2_1", "property": "Bader charges", "method": {"name": "r²SCAN, with Bader's analysis of the density", "program": "our DFT code", "known_error": "In our tests on over 100 crystals, our DFT code's and VASP's mean charges of an element differed by 0.01 e in the median, and by about 0.3 e at most, in perchlorates, where our DFT code's match a calculation with all the electrons."}, "notes": ["Sites are numbered by element in the order of the structure's list, and are given only where an element's atoms differ by 0.05 e or more.", "A Bader charge is not an oxidation state: in a salt it's usually smaller, and in an alloy it also counts how the atoms share the space.", "Our own script averages the atoms' charges, and gives any maximum of the density on a bond between two like atoms of a non-metal or metalloid to those atoms.", "Electrons between the atoms, as in an electride, count as an atom's unless the density has a maximum there."], "caution": "The crystal's structure or ground state is in some doubt; see the notes after the results.", "structure": {"cell": {"a": 5.956, "b": 5.615, "c": 5.766}, "sites": [["Y", "2a", 0, 0.1445, 0], ["Rh", "2a", 0, 0.6159, 0.2635], ["Ge", "2a", 0, 0.9109, 0.5569], ["Ge", "4b", 0.2324, 0.3174, 0.4593]], "relaxed_in": "r²SCAN", "starting_structure": "a calculated one from the Alexandria database"}, "values": {"mean_charges_e": {"Y": 1.71, "Rh": -0.93, "Ge": -0.26}, "charges_of_unlike_sites_e": {"Ge1": -0.5, "Ge2": -0.14}, "mean_basin_volumes_Å3": {"Y": 15.7, "Rh": 20.4, "Ge": 20.1}}, "ground_state": {"method": "r²SCAN", "program": "our DFT code", "energy_above_hull_meV_per_atom": 99, "magnetic_order": "none"}, "notes_on_the_results": {"notes": ["The remaining notes are on the crystal's structure and ground state.", "Another structure of this formula, one built by analogy with a form of CeRhGe₃, in space group I4mm, lies 34 meV per atom below the crystal."]}, "run_times": {"this_property": ["Our DFT code, r²SCAN single point with Bader charges (10 atoms, 432 k-points): 98 s on 4 vCPUs (Intel Xeon)."]}}